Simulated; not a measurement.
{"formula": "Ag2GeO3", "space_group": "P2_12_12_1", "property": "self-trapping of a carrier as a small polaron", "of": {"carrier": "electron"}, "method": {"name": "r²SCAN supercell at one k-point, searched from several distortions in PBEsol, with the carrier's self-interaction avoided by taking its energy from an orbital of the distorted, neutral cell and its forces from a run with a twentieth of it", "program": "VASP 6.6.1, with our DFT code for the permittivities", "known_error": "In 34 cases in oxides and halides, of which only three were free holes, it agreed with measurement on whether a carrier traps itself."}, "notes": ["A starting distortion around a single atom was calculated for Ag, and for no other element.", "Only a few of the crystal's bonds and sites were distorted, so a trap elsewhere isn't ruled out.", "The remaining notes are on the crystal's structure and ground state.", "r²SCAN puts Cu's and Ag's filled d levels too high, so such a compound's gap is typically 0.8 to 1.5 eV too narrow, and can close."], "structure": {"cell": {"a": 4.655, "b": 6.985, "c": 10.569}, "sites": [["Ag", "4a", 0.0174, 0.1039, 0.2729], ["Ag", "4a", 0.0905, 0.1292, 0.6245], ["Ge", "4a", 0.019, 0.6319, 0.5646], ["O", "4a", 0.1516, 0.9154, 0.959], ["O", "4a", 0.1945, 0.6436, 0.7107], ["O", "4a", 0.2279, 0.3282, 0.9404]], "relaxed_in": "r²SCAN", "starting_structure": "a calculated one from the Materials Project"}, "values": {"trapping_energy_eV": 0.0}, "ground_state": {"method": "r²SCAN", "program": "our DFT code", "energy_above_hull_meV_per_atom": 15, "magnetic_order": "none"}, "notes_on_the_results": {"notes": ["The supercell has 96 atoms, and its images lie 11.6 Å apart. In that cell, at one mean-value k-point, away from Γ, VASP relaxed three starting distortions with PBEsol, in which none bound the electron, and then the likeliest of them with r²SCAN. In r²SCAN, at that k-point, the undistorted cell's lowest empty orbital is 57% on Ag, 34% on O and 9% on Ge, counting only what lies within spheres about the atoms, which would miss much of it if it is s-like.", "No self-trapped electron was found. From the likeliest starting structure it spread too far to count as localised in both functionals, even when the forces that it exerts on the atoms were artificially increased. So the trapping energy is given as 0. A large polaron, wider than the cell, isn't ruled out."]}, "run_times": {"this_property": ["Our DFT code, r²SCAN single point (24 atoms, 36 k-points): 24 s on 4 vCPUs (AMD EPYC).", "Our DFT code, r²SCAN DFPT permittivity and Born charges with their ground state (24 atoms, 30 k-points): 5.7 min on 16 vCPUs (AMD EPYC).", "Our DFT code, r²SCAN DFPT Γ-point phonons with their ground state (24 atoms, 30 k-points): 79 min on 16 vCPUs (AMD EPYC)."]}}